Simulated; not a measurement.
{"formula": "Mn5Co", "space_group": "Cmmm", "property": "magnetocrystalline anisotropy and orbital moments", "method": {"name": "r²SCAN with spin–orbit coupling, in the projected form, by second variation, summed by tetrahedra", "program": "dft", "known_error": "On 20 ferromagnetic metals in our tests, given their measured structures and orders, it had the measured easy direction for 16 and the anisotropy constant within a factor of two for 10, but another order can reverse its sign. r²SCAN has no unique form for spins that can tilt. On 60 random magnets with small cells, in the DFT code but with smearing, older PAW data and coarser k-meshes, the spin–orbit part in its multicollinear form, which we trust less, differed from the projected form's by a median of 21%, and had the other sign for 6. In the projected form, second variation came within 10% of self-consistent runs for 56 of the 58 of those that had both."}, "notes": ["These values belong to the calculated collinear order, which may well not be the real one, and another order would have others.", "The anisotropy is for 0 K, and includes the dipolar energy. We haven't tested the orbital moments against measurements.", "The remaining notes are on the crystal's structure and ground state.", "r²SCAN puts the magnetic metals Cr, Fe and Co too low in energy beside many of their compounds, so one that has been made can seem unstable, most of all where that element is among its competing phases.", "r²SCAN can give a metal moments that are too large, or that the real one lacks, and can choose the wrong order.", "r²SCAN's large moments on Mn made several metals' volumes over 5% too large in our tests."], "caution": "The crystal's structure or ground state is in some doubt; see the notes after the results.", "structure": {"cell": {"a": 4.245, "b": 9.043, "c": 4.244}, "sites": [["Mn", "2a", 0, 0, 0], ["Mn", "4i", 0, 0.3375, 0], ["Mn", "4j", 0, 0.1666, 0.5], ["Co", "2c", 0.5, 0, 0.5]], "relaxed_in": "r²SCAN", "starting_structure": "a calculated one from the Alexandria database"}, "values": {"anisotropy_constant_MJ_per_m3": 0.24, "anisotropy_energy_meV_per_magnetic_atom": 0.021, "easy_axis": "a", "hard_axis": "b", "direction_is_clear_of_the_k_point_error": true, "orbital_moments_μB": {"spins along a": {"Mn1": 0.015, "Mn2": 0.01, "Mn3": 0.005, "Co": 0.058}, "spins along c": {"Mn1": 0.015, "Mn2": 0.005, "Mn3": 0.012, "Co": 0.058}}}, "ground_state": {"method": "r²SCAN", "program": "dft", "energy_above_hull_meV_per_atom": 52, "magnetic_order": "antiferromagnetic"}, "notes_on_the_results": {"notes": ["In the calculated order, spins are opposed in all of the Mn1–Mn2 pairs at 2.58 Å and in none of the Co–Mn3 pairs at 2.60 Å. An element's sites are numbered as they come in the structure. The real crystal's pattern can be another.", "Spin–orbit coupling is added to the collinear state by second variation. In r²SCAN the spin moments within atomic spheres are Mn1 ±3.56, Mn2 ±3.62, Mn3 ±3.61, Co ±1.79 μB. The magnetic atoms are taken to be those of Mn1, Mn2, Mn3 and Co.", "The easiest direction is a. Spins along c cost 0.0207 meV per magnetic atom more, and along b, the hardest, 0.0297. The barrier between the first two is K = 0.245 MJ/m³, to within about 0.014 from the k-points and how they are summed.", "In meV per magnetic atom, the energy along c less that along a is made of +0.0240 from spin–orbit coupling in second variation with smearing, +0.0006 from removing the smearing and −0.0039 from the dipolar fields between the atoms (without a sample's shape). Half the change in each element's spin–orbit energy is Mn +0.0213, Co +0.0027. That splits what two elements cause together equally between them, and would add up to the first part if second order were exact.", "Orbital moments are means over a site's atoms, projected on orthogonalised (Löwdin) atomic orbitals, in second variation, and positive where parallel to the atom's spin.", "The dipolar part is summed over the spin density of the run without spin–orbit coupling. It leaves out each atom's field on itself, taking an atom to be all the points that lie nearest to it.", "In its projected form, r²SCAN sees the spin density only along the direction that is being tested, so a tilt of the spins away from that direction has no exchange field.", "The finest k-mesh has 1,728 points. The directions' energies are summed on it by tetrahedra, which have no smearing but converge more slowly with the k-mesh. The density, the spin and orbital moments and the elements' shares have a Gaussian smearing of 0.1 eV. The PAW data and the cutoff, of 561 eV, are the defaults of the DFT code.", "The remaining notes are on the crystal's structure and ground state.", "The crystal's relaxation moved far from the starting structure."]}, "run_times": {"this_property": ["r²SCAN single point (12 atoms, 216 k-points, spin-polarised): 23 s on 4 vCPUs (Intel Xeon).", "NumPy and SciPy, dipolar sum over the spin density: 5 s on 4 vCPUs (Intel Xeon).", "r²SCAN single point with force-theorem magnetic anisotropy, continued from the converged state (12 atoms, 216 k-points, 1,728-point k-mesh for the non-self-consistent bands, spin-polarised): 6.4 min on 4 vCPUs (Intel Xeon).", "Together these used 27 vCPU-minutes."]}}